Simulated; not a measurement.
{"formula": "HfSnS4", "space_group": "P2/m", "property": "one free layer's structure and bands, and the energy to peel it off the crystal", "method": {"name": "r²SCAN+rVV10, with HSE06 for the gap that is marked so", "program": "dft", "known_error": "In our tests its exfoliation energies lay within the wide scatter of measurements for three crystals and 35% under the one measurement for a fourth, the gaps of 11 monolayers were on average a fifth narrower than tunnelling spectra give on a substrate (which itself narrows them), and the ionisation energies of three dichalcogenides were within 0.15 eV of the usual values on a substrate, so that with the narrow gaps their affinities came out 0.4 to 0.6 eV too large, while wide-gap BN's ionisation energy was 1.5 eV too small. Those tests were all without HSE06."}, "notes": ["The layer's other figures leave out spin–orbit coupling.", "The shortest contact between the crystal's layers is S–S.", "The layer was relaxed with about 14 Å of vacuum between its images, keeping its symmetry, and wasn't tested for distortions or unstable vibrations. Its cell is converged to about 0.3% by its stress, with any steps made between relaxations in fixed cells.", "The space group and the ground state are the bulk crystal's, as are the sizes of the errors in the later notes, though their warnings about the method hold for the layer too."], "caution": "Some of these results are doubtful; see the notes after them.", "structure": {"free_layer": {"layer_group_in_its_standard_setting": "p2/m11", "cell": {"a": 3.636, "b": 6.377, "gamma": 90.0}, "columns": ["element", "x", "y", "height_Å"], "atoms": [["Hf", 0.0, 0.0, 0.0], ["Sn", 0.5, 0.5, 0.0], ["S", 0.0, 0.3362, -1.453], ["S", 0.5, 0.8397, -1.452], ["S", 0.5, 0.1603, 1.452], ["S", 0.0, 0.6638, 1.453]], "relaxed_in": "r²SCAN+rVV10"}, "bulk_crystal": {"cell": {"a": 6.377, "b": 3.636, "c": 5.933, "beta": 91.24}, "sites": [["Hf", "1a", 0, 0, 0], ["Sn", "1e", 0.5, 0.5, 0], ["S", "2m", 0.3311, 0, 0.7555], ["S", "2n", 0.1645, 0.5, 0.2454]], "relaxed_in": "r²SCAN+rVV10", "starting_structure": "a calculated one from the Alexandria database"}}, "values": {"exfoliation_energy_meV_per_Å2": 16.7, "exfoliation_energy_meV_per_atom": 64, "layer_band_gap_eV": 0.69, "layer_gap_is_direct": false, "layer_least_direct_gap_eV": 1.38, "layer_valence_top_at": "Γ", "layer_conduction_bottom_at": "S", "layer_band_gap_hse06_eV": 1.2, "layer_band_gap_with_spin_orbit_eV": 0.65, "layer_ionisation_energy_eV": 6.92, "layer_electron_affinity_eV": 6.23, "layer_magnetic_order": "none", "layer_thickness_between_outermost_nuclei_Å": 2.91, "layer_strain_when_freed_percent": 0.0, "layer_spacing_in_the_crystal_Å": 5.93, "shortest_contact_between_layers_Å": 3.67}, "ground_state": {"method": "r²SCAN+rVV10", "program": "dft", "energy_above_hull_meV_per_atom": 60, "magnetic_order": "none"}, "notes_on_the_results": {"notes": ["Where the edges lie is less sure than the gap, since other valleys may come close.", "In HSE06, by the DFT code, at the same positions and without spin–orbit coupling, the layer's gap is 1.20 eV, indirect by 0.71 eV. The crystal's gap in HSE06 is 0.84 eV.", "In the DFT code's r²SCAN+rVV10, the layer's gap is 0.65 eV with spin–orbit coupling and 0.68 eV without.", "The remaining notes are on the crystal's structure and ground state.", "In r²SCAN+rVV10, a gap as narrow as this crystal's is often half the real one, or less."]}, "run_times": {"this_property": ["r²SCAN+rVV10 single point, 9 runs (6 atoms): from 13 s (45 k-points, cell with vacuum) to 18 s (315 k-points) on 4 vCPUs (AMD EPYC), summing to 2.2 min.", "r²SCAN+rVV10 single point (6 atoms, 315 k-points): 9 s on 16 vCPUs (AMD EPYC).", "r²SCAN+rVV10 relaxation in a fixed cell, 3 runs (6 atoms, 45 k-points, cell with vacuum): from 6 s (4 steps) to 8 s (5 steps) on 16 vCPUs (AMD EPYC), summing to 21 s.", "r²SCAN+rVV10 single point with band energies, 2 runs (6 atoms, 45 k-points, bands at 115 k-points, cell with vacuum): 9 to 10 s each on 16 vCPUs (AMD EPYC).", "r²SCAN+rVV10 single point with band energies, 2 runs (6 atoms, 45 k-points, bands at 29 k-points, cell with vacuum): 15 to 16 s each on 4 vCPUs (AMD EPYC).", "HSE06 single point with band energies (6 atoms, 70 k-points, bands at 5 k-points): 24 s on 32 vCPUs (AMD EPYC).", "HSE06 single point with band energies (6 atoms, 120 k-points, bands at 6 k-points): 19 s on 16 vCPUs (AMD EPYC).", "r²SCAN+rVV10+SOC single point with band energies (6 atoms, 30 k-points, bands at 13 k-points): 10 s on 16 vCPUs (AMD EPYC).", "Together these used 45 vCPU-minutes."]}}